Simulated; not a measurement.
{"material": "amorphous SiO₂/largely crystalline HfO₂ with an oxide layer of 75% Pb and 25% Ce", "family": "dipole layers between amorphous silica and largely crystalline hafnia", "design": {"dopant": "Pb", "codopant": "Ce", "share": 25}, "added_cations_1e14_per_cm2": {"Ce": 1.81, "Pb": 5.44}, "method": "Learned potentials made this structure. NEP89 quenched the two films, and PET-MAD relaxed them, and then, with every mass set to 25 u, melted the middle of the stack at 5000 K, held it at 3200 K for 4.5 ps, cooled it to 1400 K in 9 ps and then to 100 K, and relaxed it. r²SCAN at 500 eV (PAW, Γ point, dipole correction) then relaxed it for up to 12 steps, towards 0.12 eV/Å. Atoms tagged 0 stayed where the potentials put them, and those tagged 2 moved as one body. The undoped stacks' and crystalline oxides' values were calculated beforehand in the DFT code, with the same PAW files. A threshold shift is the vacuum step of a blank, which is the same stack with a layer of HfO₂, less this stack's.", "check_against_measurements": "This method missed its check: for six elements, differences between mean shifts were 0.32 V off, where 0.25 was allowed and predicting no change gives 0.44. That supports a large change's direction, and not its size. The other quantities are unchecked. No measured shift was compared for Ce. No measured shift was compared for Pb.", "limits": "There is no silicon channel, gate metal or fixed charge, and the layer was put at the interface by hand. The potentials have no explicit long-range electrostatics. PET-MAD's energies favour large dipoles more than r²SCAN's do, so it probably exaggerates differences between layers. The slab's free faces can set its gap. The melt's height is fixed by an assumed volume for each oxide, which the added thickness mostly repeats.", "note": "This is one small glass. Its step scatters from glass to glass by 0.6 to 1.2 V, depending on the layer, so only the mean of many is a prediction. A state's shares are as the DFT code divides it among the atoms, and another division would give other shares.", "zero_of_the_shifts": "The blank only adds HfO₂ to HfO₂, which should shift nothing, yet its vacuum step lies 0.26 ± 0.05 V from that of the stack with no layer, for an unknown cause. So the zero of these shifts is unsure by about that much, and those from the blank were mostly more negative than the measured ones.", "threshold_shift_of_all_cells_V": {"mean": -0.707, "standard_error": 0.065, "cells": 122, "mean_from_the_stack_with_no_layer": -0.448}, "r2SCAN": {"vacuum_step_hafnia_less_silica_eV": -0.779, "slab_gap_eV": 1.507, "highest_filled_state_shares": {"O": 0.78, "Si": 0.0, "Hf": 0.04, "Pb": 0.17, "Ce": 0.01}, "lowest_empty_state_shares": {"O": 0.04, "Si": 0.0, "Hf": 0.0, "Pb": 0.0, "Ce": 0.96}, "threshold_shift_V": -0.814, "largest_force_left_eV_per_angstrom": 0.13, "dopants": {"Ce": {"effective_coordination_number": 5.45, "oxygen_bond_angstrom": 2.275, "share_of_its_oxygens_on_Si": 0.09, "share_of_its_oxygens_on_Hf": 0.64}, "Pb": {"effective_coordination_number": 3.89, "oxygen_bond_angstrom": 2.372, "share_of_its_oxygens_on_Si": 0.16, "share_of_its_oxygens_on_Hf": 0.74}}, "Si_O_Si_bridges": 46, "oxygens_on_one_Si": 4, "O_O_bonds": 0}, "structure_from_the_learned_potentials": {"cell_angstrom": [10.5, 10.5, 30.0], "elements": "O O O Si O O Si O O Si Si Si O O Si Si O Si O Si O Si Si Si O O Si O Si O O O Si Si O O Si O O Si O O Si O O O O O O O O O O Si O Si Si O O Si O O O O O O O O Si O O O O O O O Hf Hf Hf Hf Hf Hf O Hf O Hf O O O O Hf O Hf O O O Hf O O Hf O O O O O O Hf Hf O O O O Hf Hf O O O O O O O O O O Hf O O O O O Hf Hf Hf Hf O Hf O Hf O O O O O Hf Pb Pb O O Pb O Ce O Pb O Ce Pb Pb O O O O O", "tags": "100100001000001110111101111100100010100001000010111100110001100001110101211222212111111212221122221122111111212121212111212221212211222212121221111111111111111111", "positions_angstrom": [[1.759, 10.256, 13.196], [1.394, 6.51, 7.636], [8.62, 4.161, 5.378], [0.48, 6.763, 11.369], [8.257, 10.079, 8.918], [5.277, 7.773, 5.85], [3.845, 8.242, 6.418], [9.301, 0.424, 6.816], [4.927, 8.345, 10.327], [4.896, 7.31, 9.128], [1.675, 0.043, 9.004], [8.517, 4.153, 8.506], [9.757, 8.275, 7.55], [2.667, 0.768, 7.967], [8.042, 10.371, 10.538], [7.085, 2.526, 11.252], [5.702, 2.42, 12.134], [6.628, 7.547, 6.704], [4.245, 5.992, 9.845], [2.689, 0.294, 12.06], [4.06, 2.125, 10.107], [6.073, 6.88, 12.891], [4.367, 3.67, 6.421], [5.393, 9.316, 11.505], [8.861, 9.428, 11.57], [9.845, 5.614, 11.77], [8.312, 5.231, 11.363], [6.876, 9.314, 16.246], [2.022, 5.938, 6.253], [6.277, 7.185, 8.271], [6.448, 10.273, 10.778], [3.202, 4.806, 6.286], [3.911, 0.792, 6.956], [8.727, 9.536, 7.467], [6.522, 2.73, 9.727], [3.847, 7.892, 8.022], [9.534, 8.897, 12.989], [3.892, 2.138, 5.998], [4.679, 3.568, 8.01], [0.535, 7.675, 8.356], [0.061, 2.708, 6.547], [7.919, 3.761, 11.941], [7.195, 4.681, 6.048], [7.486, 8.92, 6.636], [1.434, 8.998, 8.6], [0.747, 5.16, 5.536], [6.362, 6.419, 14.397], [3.81, 9.864, 6.175], [0.122, 7.142, 9.835], [8.245, 1.393, 11.122], [8.597, 8.036, 14.011], [3.026, 1.871, 12.444], [7.202, 4.192, 7.586], [10.064, 4.243, 6.198], [7.192, 6.275, 11.856], [3.6, 5.77, 11.337], [5.148, 2.332, 8.939], [7.341, 6.294, 5.987], [0.371, 0.977, 8.802], [4.155, 2.674, 11.628], [2.09, 0.113, 10.557], [2.702, 7.331, 5.664], [9.688, 4.899, 7.649], [8.979, 2.593, 8.623], [5.714, 4.137, 5.57], [2.027, 6.223, 11.456], [3.689, 4.204, 11.686], [8.264, 5.068, 9.778], [9.943, 1.676, 7.671], [4.544, 6.47, 12.454], [5.21, 1.019, 7.952], [4.165, 10.124, 12.087], [9.981, 0.81, 24.622], [8.403, 9.583, 18.907], [9.938, 4.344, 20.966], [1.231, 3.204, 22.606], [2.984, 4.621, 23.087], [1.231, 1.958, 24.194], [8.237, 7.203, 24.197], [9.96, 5.64, 19.353], [6.483, 4.622, 23.086], [8.208, 2.89, 20.43], [4.139, 1.831, 18.518], [8.358, 8.411, 20.511], [10.447, 5.62, 14.592], [2.866, 0.435, 19.287], [4.787, 4.26, 18.843], [8.243, 8.452, 22.614], [0.982, 2.566, 15.617], [1.233, 5.731, 22.807], [9.984, 9.867, 23.1], [1.235, 8.453, 22.614], [1.181, 2.915, 20.528], [8.312, 4.268, 18.926], [9.987, 8.499, 24.576], [2.983, 8.501, 24.57], [8.232, 1.956, 24.192], [2.981, 3.254, 24.562], [6.761, 5.906, 17.028], [6.541, 5.46, 18.982], [9.982, 3.252, 24.567], [4.732, 0.483, 22.803], [9.969, 1.772, 20.708], [1.173, 1.666, 18.761], [6.472, 9.176, 20.914], [2.937, 9.653, 20.971], [4.614, 8.404, 20.454], [2.96, 5.616, 19.281], [4.734, 5.735, 22.799], [1.182, 4.327, 19.123], [6.48, 3.252, 24.558], [3.06, 4.347, 20.905], [2.981, 9.869, 23.096], [8.789, 9.372, 15.809], [2.988, 6.058, 24.615], [6.466, 4.371, 20.887], [8.235, 0.479, 22.808], [10.069, 7.142, 20.741], [2.949, 1.798, 20.781], [6.446, 1.83, 20.341], [2.982, 0.813, 24.618], [1.236, 6.831, 18.863], [1.23, 0.481, 22.809], [4.73, 3.209, 22.603], [6.482, 9.87, 23.095], [8.645, 1.817, 18.61], [6.484, 6.059, 24.614], [2.99, 5.354, 17.241], [8.238, 3.204, 22.606], [8.235, 5.732, 22.803], [10.016, 0.328, 19.113], [4.733, 2.919, 20.416], [4.731, 1.959, 24.188], [4.736, 7.205, 24.193], [9.983, 6.057, 24.619], [9.984, 4.619, 23.091], [9.472, 7.724, 16.551], [1.234, 7.204, 24.198], [4.412, 9.619, 18.872], [6.485, 8.501, 24.567], [1.26, 9.615, 18.927], [4.734, 8.457, 22.611], [6.48, 0.812, 24.616], [1.248, 8.244, 20.455], [1.384, 0.271, 15.294], [5.423, 7.575, 16.204], [5.015, 6.804, 19.285], [9.846, 10.092, 14.104], [6.472, 0.368, 18.278], [7.985, 6.746, 19.503], [9.963, 2.968, 17.109], [8.792, 3.612, 15.456], [10.468, 3.536, 13.764], [10.059, 5.271, 17.267], [8.579, 5.942, 15.501], [3.994, 3.446, 16.811], [1.242, 6.728, 16.403], [0.266, 7.976, 12.412], [10.041, 9.652, 20.926], [6.084, 8.497, 12.712], [2.949, 7.132, 20.685], [9.839, 0.305, 16.841]]}, "structure_after_r2SCAN": {"cell_angstrom": [10.5, 10.5, 30.0], "elements": "O O O Si O O Si O O Si Si Si O O Si Si O Si O Si O Si Si Si O O Si O Si O O O Si Si O O Si O O Si O O Si O O O O O O O O O O Si O Si Si O O Si O O O O O O O O Si O O O O O O O Hf Hf Hf Hf Hf Hf O Hf O Hf O O O O Hf O Hf O O O Hf O O Hf O O O O O O Hf Hf O O O O Hf Hf O O O O O O O O O O Hf O O O O O Hf Hf Hf Hf O Hf O Hf O O O O O Hf Pb Pb O O Pb O Ce O Pb O Ce Pb Pb O O O O O", "tags": "100100001000001110111101111100100010100001000010111100110001100001110101211222212111111212221122221122111111212121212111212221212211222212121221111111111111111111", "positions_angstrom": [[1.566, 10.354, 13.124], [1.394, 6.51, 7.636], [8.62, 4.161, 5.378], [0.51, 6.636, 11.298], [8.257, 10.079, 8.918], [5.277, 7.773, 5.85], [3.845, 8.242, 6.418], [9.301, 0.424, 6.816], [4.885, 8.33, 10.336], [4.896, 7.31, 9.128], [1.675, 0.043, 9.004], [8.517, 4.153, 8.506], [9.757, 8.275, 7.55], [2.667, 0.768, 7.967], [7.999, 10.298, 10.527], [7.09, 2.472, 11.257], [5.723, 2.348, 12.155], [6.628, 7.547, 6.704], [4.28, 5.954, 9.8], [2.66, 0.244, 12.076], [4.079, 2.071, 10.105], [6.088, 6.726, 12.833], [4.367, 3.67, 6.421], [5.35, 9.217, 11.58], [8.886, 9.298, 11.427], [9.872, 5.532, 11.726], [8.339, 5.161, 11.371], [6.548, 8.292, 16.023], [2.022, 5.938, 6.253], [6.277, 7.185, 8.271], [6.421, 10.193, 10.876], [3.202, 4.806, 6.286], [3.911, 0.792, 6.956], [8.727, 9.536, 7.467], [6.526, 2.706, 9.738], [3.847, 7.892, 8.022], [9.472, 8.635, 12.808], [3.892, 2.138, 5.998], [4.679, 3.568, 8.01], [0.535, 7.675, 8.356], [0.061, 2.708, 6.547], [7.943, 3.685, 11.968], [7.195, 4.681, 6.048], [7.486, 8.92, 6.636], [1.434, 8.998, 8.6], [0.747, 5.16, 5.536], [6.339, 5.977, 14.231], [3.81, 9.864, 6.175], [0.116, 7.085, 9.798], [8.225, 1.311, 11.135], [8.487, 7.602, 13.563], [3.081, 1.796, 12.453], [7.202, 4.192, 7.586], [10.064, 4.243, 6.198], [7.121, 6.158, 11.707], [3.627, 5.696, 11.279], [5.148, 2.332, 8.939], [7.341, 6.294, 5.987], [0.371, 0.977, 8.802], [4.184, 2.609, 11.626], [2.132, 0.102, 10.543], [2.702, 7.331, 5.664], [9.688, 4.899, 7.649], [8.979, 2.593, 8.623], [5.714, 4.137, 5.57], [2.047, 6.103, 11.358], [3.749, 4.141, 11.653], [8.27, 5.014, 9.79], [9.943, 1.676, 7.671], [4.518, 6.427, 12.408], [5.21, 1.019, 7.952], [4.083, 9.959, 12.2], [9.491, -0.481, 24.326], [7.893, 8.375, 18.648], [9.453, 3.08, 20.673], [0.741, 1.912, 22.31], [2.494, 3.329, 22.791], [0.741, 0.667, 23.898], [7.747, 5.911, 23.901], [9.436, 4.416, 19.102], [5.993, 3.33, 22.79], [7.716, 1.64, 20.149], [3.615, 0.643, 18.246], [7.863, 7.157, 20.22], [9.998, 4.435, 14.361], [2.391, -0.816, 19.004], [4.254, 3.079, 18.564], [7.753, 7.161, 22.318], [0.776, 1.501, 15.593], [0.743, 4.44, 22.511], [9.494, 8.576, 22.804], [0.745, 7.161, 22.318], [0.704, 1.652, 20.249], [7.835, 3.016, 18.624], [9.497, 7.208, 24.28], [2.493, 7.21, 24.274], [7.742, 0.664, 23.896], [2.491, 1.962, 24.266], [6.286, 4.618, 16.696], [6.051, 4.203, 18.688], [9.492, 1.96, 24.271], [4.242, -0.809, 22.507], [9.482, 0.518, 20.435], [0.697, 0.422, 18.51], [5.994, 7.936, 20.639], [2.455, 8.381, 20.673], [4.157, 7.174, 20.139], [2.411, 4.332, 18.958], [4.244, 4.444, 22.503], [0.661, 3.046, 18.795], [5.99, 1.961, 24.262], [2.521, 3.073, 20.6], [2.491, 8.578, 22.8], [8.433, 8.318, 15.517], [2.498, 4.767, 24.319], [5.99, 3.138, 20.576], [7.745, -0.812, 22.512], [9.574, 5.884, 20.491], [2.473, 0.522, 20.519], [5.944, 0.609, 20.056], [2.492, -0.479, 24.322], [0.696, 5.574, 18.589], [0.74, -0.811, 22.513], [4.24, 1.918, 22.307], [5.992, 8.579, 22.799], [8.175, 0.584, 18.336], [5.994, 4.768, 24.318], [2.465, 4.152, 16.924], [7.748, 1.912, 22.31], [7.745, 4.441, 22.507], [9.543, -0.939, 18.853], [4.223, 1.68, 20.106], [4.241, 0.667, 23.892], [4.246, 5.914, 23.897], [9.493, 4.766, 24.323], [9.494, 3.327, 22.795], [8.958, 6.555, 16.124], [0.744, 5.912, 23.902], [3.947, 8.41, 18.563], [5.995, 7.21, 24.271], [0.789, 8.357, 18.655], [4.244, 7.166, 22.315], [5.99, -0.479, 24.32], [0.771, 6.978, 20.168], [1.142, -0.715, 15.206], [5.096, 6.534, 16.093], [4.676, 5.658, 18.946], [9.668, 9.661, 14.066], [6.02, -0.774, 17.972], [7.528, 5.506, 19.16], [9.566, 1.753, 16.959], [8.465, 2.298, 15.231], [10.223, 2.277, 13.616], [9.555, 4.092, 17.007], [8.129, 4.625, 15.309], [3.388, 2.209, 16.467], [0.742, 5.589, 16.106], [0.342, 7.864, 12.337], [9.556, 8.372, 20.64], [6.067, 8.358, 12.746], [2.505, 5.869, 20.304], [9.521, -0.89, 16.69]]}, "run_times": ["melt and quench of 2 cells with the learned potential PET-MAD, 64 runs (162 atoms): 2,190 to 7,304 s each on 4 vCPUs (AMD EPYC, Intel Xeon).", "r²SCAN relaxation, 128 runs (162 atoms): 320 to 14,587 s each on 16 vCPUs (AMD EPYC, Intel Xeon).", "HSE06 single point, 3 runs (162 atoms): 591 to 923 s each on 16 vCPUs (AMD EPYC)."]}